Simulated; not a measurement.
{"formula": "RhPS", "space_group": "Pca2_1", "property": "dielectric response", "method": {"name": "r²SCAN perturbation theory, at 0 K", "program": "dft", "known_error": "In our tests against measurements, in r²SCAN, electronic permittivities over 5, in transition metals' compounds, were typically 16% too high (12 crystals), and static ones under 20 in those compounds were 13% off (10, mostly measured at room temperature)."}, "notes": ["The indices and the reflectance, at normal incidence, hold well below the gap and above the vibrations, and the polarisability is by Clausius and Mossotti's relation. A single permittivity is a mean over directions, and the single index and the reflectance follow from the mean electronic permittivity. The principal indices are listed lowest first, and the birefringence is their spread.", "Tensors have x along a and y in the plane of a and b, and a Born tensor is that of the atom at its site's listed position, with a row for each direction of the field.", "The listed frequencies are harmonic, at Γ and transverse, with each degenerate set given once. Stability away from Γ wasn't calculated.", "The static permittivity is for a cell that keeps its shape, so it leaves out any part from a piezoelectric strain.", "The remaining notes are on the crystal's structure and ground state.", "The gap in r²SCAN is typically 20 to 30% too narrow, by our tests."], "caution": "Some of these results are doubtful; see the notes after them.", "structure": {"cell": {"a": 5.661, "b": 5.698, "c": 5.641}, "sites": [["Rh", "4a", 0.0091, 0.2408, 0], ["P", "4a", 0.1094, 0.1342, 0.387], ["S", "4a", 0.1096, 0.6431, 0.1043]], "relaxed_in": "r²SCAN", "starting_structure": "a calculated one from the Open Quantum Materials Database"}, "values": {"static_permittivity": 18.0, "electronic_permittivity": 15.2, "ionic_permittivity": 2.79, "refractive_index": 3.9, "principal_refractive_indices": [3.887, 3.902, 3.904], "birefringence": 0.018, "reflectance_below_the_gap": 0.35, "electronic_polarisability_Å3_per_formula_unit": 8.96, "static_permittivity_tensor": [[18.1, 0, 0], [0, 17.3, 0], [0, 0, 18.5]], "electronic_permittivity_tensor": [[15.2, 0, 0], [0, 15.1, 0], [0, 0, 15.2]], "born_charges_e": [{"site": "Rh", "mean": -2.6, "tensor": [[-2.59, -0.56, 0.34], [-0.31, -2.54, 0.51], [0.5, 0.35, -2.66]]}, {"site": "P", "mean": 2.83, "tensor": [[2.85, -0.05, -0.54], [-0.51, 2.65, 0.43], [-0.21, 0.27, 3.0]]}, {"site": "S", "mean": -0.23, "tensor": [[-0.26, -0.3, 0.25], [-0.23, -0.1, -0.07], [0.27, -0.38, -0.34]]}], "infrared_active_frequencies_cm-1": [170, 171, 172, 224, 225, 227, 311, 314, 315, 322, 330, 332, 335, 341, 346, 370, 371, 382, 385, 420, 429, 434, 465, 469], "permittivity_that_each_adds": [0.09, 0.08, 0.05, 0.03, 0.03, 0.02, 0.21, 0.14, 0.18, 0.08, 0.0, 0.06, 0.02, 0.02, 0.06, 0.07, 0.0, 0.53, 0.51, 0.08, 0.13, 0.09, 0.04, 0.26], "other_optical_frequencies_cm-1": [168, 185, 187, 301, 328, 338, 378, 423, 466], "highest_polar_longitudinal_frequency_cm-1": 483}, "ground_state": {"method": "r²SCAN", "program": "dft", "energy_above_hull_meV_per_atom": 0, "magnetic_order": "none"}, "notes_on_the_results": {"notes": ["The k-mesh may be coarse for the vibrations. It wasn't refined further, since a small error in their forces would change the static permittivity by under 4%.", "Of the 2.79 that the ions add to the mean permittivity, 0.53 comes from the vibration at 382 cm⁻¹ (kinetic energy 80% P and 19% Rh), 0.51 from that at 385 cm⁻¹ (80% P and 18% Rh) and 0.26 from that at 469 cm⁻¹ (60% P and 38% S). The lowest vibration that adds 0.1 or more is at 311 cm⁻¹ (47% S, 32% P and 21% Rh), and adds 0.21. The polar vibrations' mean frequency, weighted by what each adds and taken over inverse squares, is 332 cm⁻¹. That leaves out those under 171 cm⁻¹, which together add only 0.09.", "The lowest optical vibration's kinetic energy is 81% Rh and 10% P, and the highest one's 60% P and 38% S."]}, "run_times": {"this_property": ["r²SCAN DFPT Γ-point phonons, permittivity and Born charges with their ground state (12 atoms, 96 k-points, further k-points of its own for the field's response): 50 s on 16 vCPUs (AMD EPYC)."]}}